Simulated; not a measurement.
{"formula": "Zr6GeSb2", "space_group": "P-62m", "property": "relaxed structure and formation energy", "method": {"name": "r²SCAN", "program": "dft", "known_error": "On compounds other than oxides and halides in our tests, it missed measured formation enthalpies by 0.06 eV per atom and volumes by 1.6% on average. Its competing phases and elements may have used any of our builds. Put on one zero, their energies agreed within 0.13 meV per atom in nine of ten, but about one magnetic run in fifty ended in another state."}, "notes": ["A learned potential took the relaxation's first steps, and DFT finished it. No distortion of lower symmetry was looked for, except any that an order of spins or orbitals brings, so the crystal may be unstable against one.", "The values with spin–orbit coupling rest on a further run, with no atom moved. All the others leave it out.", "The hull is built from a list of measured and predicted phases of these elements, in the same method. Most of those were relaxed by a learned potential and then loosely by DFT, which in a few left the potential's cell as it was.", "In our tests the cohesive energies of 22 transition metals missed by 0.4 eV per atom on average, and a compound carries its elements' errors in proportion.", "The states at the Fermi level are averaged over about 0.1 eV.", "A label such as Zr1 counts that element's sites, in the structure's order.", "The formation energy is relative to ω-Zr (lower in r²SCAN than its usual form), diamond Ge and rhombohedral Sb.", "Our list of phases has no other structure of this formula, so none was compared."], "structure": {"cell": {"a": 7.588, "c": 3.955}, "sites": [["Zr", "3f", 0.3994, 0, 0], ["Zr", "3g", 0.7552, 0, 0.5], ["Ge", "1a", 0, 0, 0], ["Sb", "2d", "1/3", "2/3", 0.5]], "relaxed_in": "r²SCAN", "before_relaxation": {"source": "a guess, made by putting other elements into another crystal's structure, and relaxing or resizing it with learned potentials", "space_group": "P-62m", "cell": {"a": 7.638, "c": 3.927}, "sites": [["Zr", "3f", 0.3959, 0, 0], ["Zr", "3g", 0.7541, 0, 0.5], ["Ge", "1a", 0, 0, 0], ["Sb", "2d", "1/3", "2/3", 0.5]]}}, "values": {"formation_energy_eV_per_atom": -0.798, "energy_above_hull_meV_per_atom": 0, "cohesive_energy_eV_per_atom": 5.59, "band_gap_eV": 0.0, "states_at_fermi_level_per_eV_per_atom": 0.3, "unenhanced_sommerfeld_coefficient_mJ_per_K2_per_mol_of_atoms": 0.7, "density_g_per_cm3": 7.27, "volume_Å3_per_atom": 21.91, "magnetic_order": "none", "formation_energy_with_spin_orbit_eV_per_atom": -0.799, "band_gap_with_spin_orbit_eV": 0.0, "states_at_fermi_level_with_spin_orbit_per_eV_per_atom": 0.3, "dimensions_of_bonding": 3, "is_polar": false, "nearest_neighbours_Å": {"Zr–Ge": 2.71, "Zr–Sb": 2.92}, "neighbours": {"Zr1": "1 Ge at 3.03 Å, 4 Sb at 3.05 Å and 6 Zr (4 at 3.30 and 2 at 3.35 Å)", "Zr2": "2 Ge at 2.71 Å, 2 Sb at 2.92 Å and 8 Zr (2 at 3.22, 4 at 3.30 and 2 at 3.35 Å)", "Ge": "9 Zr (6 at 2.71 and 3 at 3.03 Å) [tricapped trigonal prism]", "Sb": "9 Zr (3 at 2.92 and 6 at 3.05 Å)"}, "shortest_distances_of_other_pairs_Å": {"Ge–Ge": 3.95, "Sb–Sb": 3.95}, "lowest_mixture_of_other_formulas": [{"formula": "Zr2Sb", "space_group": "I4/mmm", "share_of_atoms": 0.667, "formation_energy_eV_per_atom": -0.745, "structure_is_from": "the Materials Project"}, {"formula": "Zr2Ge", "space_group": "I4/mcm", "share_of_atoms": 0.333, "formation_energy_eV_per_atom": -0.806, "structure_is_by_analogy": true}], "energy_above_that_mixture_meV_per_atom": -33}, "notes_on_the_results": {"notes": ["The relaxed crystal is itself among the listed phases, one built by analogy with a form of Zr₆SiSb₂.", "No lower state came from starting with parallel spins.", "It has no gap, as the valence and conduction bands overlap, by at least 0.63 eV.", "With spin–orbit coupling it has no gap, as the valence and conduction bands overlap by at least 0.60 eV. Without it there is none, as they overlap by at least 0.63 eV. The two overlaps come from different k-points, so a change in them needn't all be the coupling's."]}, "run_times": {"relaxation_and_ground_state": ["The learned potential PET-MAD, first guess at the structure, which DFT may not use (9 atoms): 12 s on 4 vCPUs (AMD EPYC).", "r²SCAN single point, 5 runs (9 atoms): from 10 s (225 k-points, light settings) to 20 s (637 k-points) on 4 vCPUs (AMD EPYC), summing to 79 s.", "r²SCAN relaxation (9 atoms, 250 k-points, 6 steps): 26 s on 4 vCPUs (AMD EPYC).", "r²SCAN single point with band energies, 2 runs (9 atoms, 270 k-points): 11 s (bands at 128 k-points) and 20 s (bands at 346 k-points) on 16 vCPUs (AMD EPYC).", "r²SCAN single point with band energies, 2 runs (9 atoms, 270 k-points): 13 s (bands at 14 k-points) and 18 s (bands at 22 k-points) on 4 vCPUs.", "r²SCAN single point with density of states (9 atoms, 128 k-points, 1,024-point k-mesh for the density of states): 16 s on 4 vCPUs (AMD EPYC).", "r²SCAN+SOC single point with density of states (9 atoms, 128 k-points, 1,024-point k-mesh for the density of states): 19 s on 16 vCPUs (AMD EPYC).", "r²SCAN+SOC single point with band energies (9 atoms, 128 k-points, bands at 11 k-points): 12 s on 16 vCPUs (AMD EPYC).", "Together these used 27 vCPU-minutes."]}}